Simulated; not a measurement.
{"material": "amorphous Al₀.₆La₀.₄O₁.₅ on monolayer MoS₂", "family": "amorphous insulators on monolayer channels", "design": {"channel": "MoS2", "host": "Al", "guest": "La", "share": 0.4, "nitrogen": 0}, "what": "one periodic stack of amorphous Al₀.₆La₀.₄O₁.₅ and monolayer MoS₂, with two interfaces", "formula": "Al29La19Mo12H8O76S24", "method": "A stack is periodic, with one perfect trigonal prismatic sheet of 12 formula units between the two faces of a film of the insulator. The film was melted and quenched alone by the learned potential PET-MAD, with every mass set to 25 u, and four hydrogens on each face, which extra anions balance (two H₂O in an oxide). Restraints kept it within 21 Å, the anions apart, and each hydrogen on an anion near its face. That potential, with D3's dispersion, laid the sheet on the film and set the stack's height. Then r²SCAN+rVV10 relaxed its atoms for up to about eight steps at Γ, and r²SCAN at one other k-point lined up the sheet and the film's middle by the potentials at their atoms. The insulator's edges are medians over 6 cells of the glass alone, which PET-MAD quenched and r²SCAN relaxed. They are from PBE0 with 1/ε∞ of exact exchange, in one snapshot of PET-MAD's zero-point and 300 K vibrations. The sheet is cut from the 2H crystal, as r²SCAN+rVV10 relaxes that. Its edges are the free sheet's in HSE06, each moved as spin–orbit coupling moves r²SCAN's. The code is our DFT code, but for the crystal, the spin–orbit shifts and the glass's ε∞, which are VASP's.", "check_against_measurements": {"summary": "This method failed its check, against 20 barriers for holes by photoemission on MoS₂ and WS₂ of one or more layers. A change of insulator was 1.31 eV off (root mean square), where 0.5 was allowed and predicting no change gives 1.28. The values were 1.0 eV off, and the worst, one each of TiO₂ and ZnO, 2.5 eV. Three changes of channel on silica were 0.95 eV off, against 0.57. Six conduction edges by internal photoemission were from 0.4 eV too low to 1.4 eV too high. These figures are from before hydrogen was tethered to the anions in the melt. The channel's gap, which the barrier for electrons subtracts, is unchecked, as are the density, the permittivity and the bonds.", "properties": {}}, "caveats": ["The barriers rest on the dipoles of the film's faces, which the potential and the assumed amount of hydrogen set, and the standard errors leave that out. The potential feels no long-range field, and nothing keeps a film unpolarised. So a stack's barriers are for the film's middle, between faces whose own can differ by 2 eV. An insulator that is grown on a sheet may meet it quite differently, and its screening of the sheet's gap isn't included.", "A stack has a gap if r²SCAN gives it over 0.3 eV at its one k-point. The others are averaged in, and the mean is unsound if they are the majority.", "By our own rule, a cell is partly crystallised if its cations' strongest Bragg peak is over half a perfect crystal's. Glassy ones have 0.15 to 0.4 of it, and some lie between.", "The hybrid's gaps of these glasses can miss those of real films by about 2 eV either way. Silica's is 9.9 eV against a measured 8.9 (Afanas'ev and Stesmans, 2000).", "The quick quench leaves defects in some films, such as molecules of water, or silicon with under four anions."], "against_photoemission": "This very pair wasn't compared. In the check's Al₂O₃ on monolayer MoS₂, the insulator's conduction edge over the channel's valence edge is 0.31 eV above one group's measured value, and the barrier for holes is 0.61 eV below one group's measured value. In the check's Al₂O₃ on multilayer MoS₂, the barrier for holes is within 0.1 eV of the median of 2 series of measurements (whose values span 0.0 eV). In the check's Al₀.₇₁Hf₀.₂₉O₁.₆₅ on multilayer MoS₂, the barrier for holes is 0.25 eV below one group's measured value. This design may miss by another amount.", "this_stack": {"electron_barrier_ev": 3.339, "hole_barrier_ev": 0.896, "r2scan_gap_at_one_k_point_ev": 1.627}, "mean_of_all_stacks": {"electron_barrier_ev": 3.231, "hole_barrier_ev": 1.006, "percent_with_a_gap": 100.0}, "partly_crystallised": false, "strongest_bragg_peak_of_the_cations": 0.184, "closest_pair_across_without_hydrogen": {"atoms": "S–O", "angstrom": 3.05}, "hydrogens_on_no_anion": 0, "oxygens_with_two_or_more_hydrogens": 0, "quench_ps": 15.0, "structure_from_learned_potential": {"lattice_angstrom": [[11.0, 0.0, 0.0], [-5.5, 9.526, 0.0], [0.0, 0.0, 24.871]], "sites_fractional": [["Mo", 0.1713, 0.6633, 0.0611], ["S", 0.8383, 0.3308, 0.9984], ["S", 0.8369, 0.3283, 0.1235], ["Mo", 0.3358, 0.9932, 0.0598], ["S", 0.0043, 0.6625, 0.9986], ["S", 0.0055, 0.6635, 0.124], ["Mo", 0.1702, 0.161, 0.0615], ["S", 0.8374, 0.8278, 0.9993], ["S", 0.8387, 0.8307, 0.1243], ["Mo", 0.3384, 0.4974, 0.0623], ["S", 0.0038, 0.1619, 0.9987], ["S", 0.0036, 0.1623, 0.1239], ["Mo", 0.5028, 0.8288, 0.0609], ["S", 0.1717, 0.4957, 0.999], ["S", 0.1701, 0.4961, 0.1239], ["Mo", 0.5059, 0.3301, 0.0616], ["S", 0.1691, 0.9949, 0.9982], ["S", 0.1719, 0.9954, 0.1236], ["Mo", 0.6711, 0.6639, 0.0626], ["S", 0.3397, 0.3303, 0.0011], ["S", 0.3376, 0.3286, 0.1242], ["Mo", 0.8373, 0.9951, 0.0612], ["S", 0.5048, 0.6625, 0.9995], ["S", 0.5044, 0.665, 0.1245], ["Mo", 0.6724, 0.1629, 0.0601], ["S", 0.3367, 0.8274, 0.9978], ["S", 0.3377, 0.8301, 0.1233], ["Mo", 0.8386, 0.4965, 0.0618], ["S", 0.5048, 0.1633, 0.9979], ["S", 0.5044, 0.16, 0.1203], ["Mo", 0.0044, 0.8287, 0.0614], ["S", 0.6718, 0.4985, 0.0003], ["S", 0.6715, 0.4958, 0.1249], ["Mo", 0.0038, 0.3289, 0.0612], ["S", 0.6707, 0.9955, 0.9983], ["S", 0.6704, 0.9965, 0.123], ["La", 0.2343, 0.4873, 0.4873], ["La", 0.9621, 0.0508, 0.4642], ["Al", 0.939, 0.1964, 0.7604], ["Al", 0.7708, 0.1593, 0.5771], ["O", 0.7316, 0.8669, 0.4693], ["O", 0.4086, 0.8111, 0.5505], ["O", 0.7143, 0.8696, 0.8838], ["O", 0.2199, 0.9242, 0.2865], ["Al", 0.5849, 0.2321, 0.6143], ["Al", 0.302, 0.4513, 0.6352], ["Al", 0.9865, 0.9431, 0.7138], ["La", 0.6118, 0.3815, 0.4505], ["O", 0.3724, 0.6849, 0.761], ["Al", 0.598, 0.3147, 0.8302], ["O", 0.1705, 0.7426, 0.4082], ["O", 0.7057, 0.0765, 0.3367], ["O", 0.6684, 0.6009, 0.2734], ["La", 0.0146, 0.8426, 0.5913], ["Al", 0.3911, 0.9668, 0.5711], ["O", 0.2423, 0.4069, 0.3907], ["O", 0.452, 0.6826, 0.4406], ["O", 0.7162, 0.406, 0.7768], ["O", 0.1812, 0.5261, 0.8481], ["La", 0.5608, 0.9335, 0.4816], ["O", 0.5905, 0.5579, 0.4939], ["O", 0.9791, 0.9039, 0.7821], ["La", 0.9337, 0.6353, 0.3864], ["O", 0.6458, 0.3969, 0.6531], ["O", 0.3085, 0.2029, 0.7281], ["O", 0.008, 0.2039, 0.3201], ["La", 0.2428, 0.7939, 0.7072], ["O", 0.4552, 0.9817, 0.7516], ["O", 0.466, 0.6037, 0.8604], ["O", 0.4595, 0.3444, 0.8195], ["O", 0.8552, 0.4274, 0.4787], ["Al", 0.6245, 0.9154, 0.2945], ["O", 0.0906, 0.5533, 0.5442], ["La", 0.0388, 0.0001, 0.3081], ["O", 0.1754, 0.5987, 0.2591], ["O", 0.5861, 0.0787, 0.5769], ["O", 0.4688, 0.1721, 0.238], ["O", 0.3026, 0.6618, 0.6391], ["O", 0.6989, 0.6523, 0.3944], ["O", 0.3562, 0.3219, 0.6334], ["Al", 0.3324, 0.3124, 0.3784], ["O", 0.9645, 0.2649, 0.4244], ["La", 0.7228, 0.6815, 0.8406], ["O", 0.8136, 0.1422, 0.5109], ["O", 0.8242, 0.3367, 0.5895], ["Al", 0.0263, 0.1761, 0.6414], ["O", 0.0076, 0.8976, 0.387], ["La", 0.3013, 0.1995, 0.5388], ["Al", 0.8489, 0.1638, 0.2897], ["O", 0.9417, 0.7057, 0.8574], ["O", 0.4844, 0.4328, 0.3438], ["O", 0.1486, 0.2671, 0.5074], ["La", 0.2537, 0.9804, 0.423], ["O", 0.4293, 0.8415, 0.8543], ["Al", 0.4456, 0.7089, 0.5934], ["O", 0.8572, 0.8488, 0.664], ["O", 0.5592, 0.7495, 0.3243], ["O", 0.7398, 0.4102, 0.3726], ["O", 0.3695, 0.2537, 0.4407], ["O", 0.8664, 0.3242, 0.2676], ["O", 0.9233, 0.2989, 0.8805], ["O", 0.9857, 0.1096, 0.7098], ["Al", 0.0694, 0.3387, 0.3683], ["La", 0.7257, 0.0858, 0.8705], ["Al", 0.8295, 0.2632, 0.4599], ["O", 0.2144, 0.298, 0.8916], ["O", 0.3733, 0.5322, 0.5696], ["La", 0.945, 0.4992, 0.8297], ["O", 0.1179, 0.3567, 0.6418], ["Al", 0.6203, 0.6924, 0.449], ["Al", 0.597, 0.6148, 0.3357], ["O", 0.0682, 0.6892, 0.7677], ["Al", 0.0033, 0.4971, 0.2853], ["O", 0.225, 0.1483, 0.3495], ["O", 0.6287, 0.6606, 0.7592], ["O", 0.4655, 0.9095, 0.2797], ["La", 0.3239, 0.6992, 0.3587], ["O", 0.8458, 0.0786, 0.617], ["O", 0.0513, 0.2128, 0.8129], ["Al", 0.623, 0.0436, 0.7236], ["O", 0.3694, 0.02, 0.5064], ["Al", 0.5831, 0.0927, 0.3755], ["O", 0.2231, 0.8415, 0.5977], ["Al", 0.061, 0.8149, 0.8093], ["O", 0.238, 0.9437, 0.8229], ["Al", 0.4107, 0.9698, 0.8207], ["Al", 0.7376, 0.9017, 0.6438], ["O", 0.0382, 0.6286, 0.6491], ["La", 0.8638, 0.4208, 0.6861], ["Al", 0.2687, 0.1332, 0.6617], ["Al", 0.5169, 0.7054, 0.7245], ["O", 0.487, 0.1472, 0.338], ["O", 0.6152, 0.8839, 0.6953], ["O", 0.5604, 0.3175, 0.5517], ["La", 0.666, 0.3796, 0.2898], ["O", 0.6675, 0.1733, 0.6746], ["O", 0.543, 0.1377, 0.846], ["O", 0.0909, 0.9746, 0.5087], ["O", 0.7106, 0.429, 0.8812], ["O", 0.1198, 0.0984, 0.616], ["O", 0.9214, 0.5966, 0.2948], ["O", 0.6555, 0.1723, 0.4367], ["O", 0.065, 0.4896, 0.3503], ["La", 0.5194, 0.4155, 0.7237], ["O", 0.7553, 0.0898, 0.7753], ["O", 0.9619, 0.3631, 0.7533], ["O", 0.4512, 0.9286, 0.3991], ["O", 0.1404, 0.9483, 0.6884], ["Al", 0.1663, 0.6587, 0.6001], ["La", 0.6191, 0.5409, 0.5842], ["Al", 0.3546, 0.6648, 0.832], ["O", 0.8572, 0.6136, 0.5594], ["O", 0.4593, 0.5722, 0.674], ["Al", 0.4076, 0.0308, 0.2831], ["La", 0.2313, 0.1585, 0.8137], ["O", 0.3929, 0.1022, 0.6225], ["O", 0.7883, 0.9949, 0.2602], ["O", 0.6286, 0.7843, 0.5952], ["Al", 0.9048, 0.4862, 0.5451], ["Al", 0.0972, 0.3445, 0.8631], ["H", 0.4641, 0.1609, 0.1994], ["H", 0.1837, 0.8305, 0.2722], ["H", 0.2031, 0.6162, 0.2221], ["H", 0.7204, 0.6758, 0.2486], ["H", 0.4241, 0.5027, 0.8581], ["H", 0.6227, 0.8152, 0.9006], ["H", 0.2727, 0.3391, 0.9227], ["H", 0.6923, 0.4151, 0.9192]]}, "structure_after_r2scan": {"lattice_angstrom": [[11.0, 0.0, 0.0], [-5.5, 9.526, 0.0], [0.0, 0.0, 24.871]], "sites_fractional": [["Mo", 0.2231, 0.7253, 0.0656], ["S", 0.8914, 0.3942, 0.0027], ["S", 0.8896, 0.3919, 0.1285], ["Mo", 0.3897, 0.0583, 0.0653], ["S", 0.0564, 0.7252, 0.0028], ["S", 0.0566, 0.7251, 0.1288], ["Mo", 0.2228, 0.2252, 0.0659], ["S", 0.8894, 0.8911, 0.0034], ["S", 0.8899, 0.8921, 0.1293], ["Mo", 0.3901, 0.5589, 0.0664], ["S", 0.0551, 0.2241, 0.0037], ["S", 0.0558, 0.2249, 0.129], ["Mo", 0.5557, 0.892, 0.0657], ["S", 0.2235, 0.5581, 0.003], ["S", 0.2228, 0.5586, 0.1287], ["Mo", 0.5569, 0.3926, 0.0658], ["S", 0.2222, 0.0584, 0.0028], ["S", 0.2228, 0.0582, 0.1282], ["Mo", 0.7228, 0.7259, 0.0666], ["S", 0.3903, 0.3928, 0.0037], ["S", 0.3902, 0.3916, 0.129], ["Mo", 0.8894, 0.0579, 0.0661], ["S", 0.5558, 0.7246, 0.0036], ["S", 0.5562, 0.7266, 0.1294], ["Mo", 0.7245, 0.2264, 0.0648], ["S", 0.3892, 0.8915, 0.0025], ["S", 0.3894, 0.8922, 0.1286], ["Mo", 0.8901, 0.559, 0.0659], ["S", 0.5564, 0.2257, 0.0024], ["S", 0.5589, 0.2259, 0.1273], ["Mo", 0.0559, 0.8913, 0.0659], ["S", 0.7235, 0.5605, 0.0034], ["S", 0.7233, 0.5583, 0.129], ["Mo", 0.056, 0.3917, 0.0659], ["S", 0.7233, 0.0583, 0.0025], ["S", 0.7227, 0.0599, 0.128], ["La", 0.2238, 0.4567, 0.4845], ["La", 0.9473, 0.023, 0.4683], ["Al", 0.937, 0.1818, 0.7598], ["Al", 0.7627, 0.1408, 0.5754], ["O", 0.7193, 0.8368, 0.4666], ["O", 0.4038, 0.7958, 0.5475], ["O", 0.7108, 0.8591, 0.8872], ["O", 0.1742, 0.9087, 0.2878], ["Al", 0.574, 0.2133, 0.6171], ["Al", 0.2981, 0.4412, 0.6345], ["Al", 0.9793, 0.9271, 0.7137], ["La", 0.5715, 0.3128, 0.4577], ["O", 0.3692, 0.6698, 0.7595], ["Al", 0.5942, 0.3061, 0.8312], ["O", 0.1379, 0.7229, 0.4023], ["O", 0.667, 0.0513, 0.3274], ["O", 0.6441, 0.5849, 0.2632], ["La", 0.0121, 0.821, 0.5939], ["Al", 0.389, 0.9558, 0.5679], ["O", 0.2127, 0.4042, 0.3827], ["O", 0.4426, 0.6478, 0.4396], ["O", 0.7134, 0.3975, 0.7782], ["O", 0.1789, 0.5117, 0.8474], ["La", 0.5506, 0.9005, 0.4762], ["O", 0.6262, 0.5409, 0.4824], ["O", 0.9679, 0.8841, 0.7822], ["La", 0.8891, 0.607, 0.392], ["O", 0.6438, 0.3858, 0.6519], ["O", 0.3059, 0.1837, 0.7309], ["O", 0.9696, 0.1868, 0.3108], ["La", 0.2424, 0.7786, 0.7048], ["O", 0.452, 0.9672, 0.7513], ["O", 0.466, 0.5924, 0.8591], ["O", 0.4561, 0.3382, 0.8218], ["O", 0.8416, 0.3957, 0.4767], ["Al", 0.5791, 0.8954, 0.2826], ["O", 0.0885, 0.5383, 0.5398], ["La", 0.0017, 0.9832, 0.3163], ["O", 0.1315, 0.5854, 0.2626], ["O", 0.579, 0.0647, 0.5781], ["O", 0.4227, 0.1539, 0.2408], ["O", 0.2992, 0.6356, 0.634], ["O", 0.6867, 0.6608, 0.3774], ["O", 0.3449, 0.3041, 0.6364], ["Al", 0.3085, 0.3116, 0.3768], ["O", 0.9459, 0.2247, 0.4206], ["La", 0.7287, 0.6795, 0.8372], ["O", 0.7941, 0.113, 0.5089], ["O", 0.8263, 0.3198, 0.5878], ["Al", 0.0207, 0.1624, 0.6407], ["O", 0.9874, 0.8842, 0.3956], ["La", 0.2822, 0.1826, 0.5431], ["Al", 0.8086, 0.1453, 0.2803], ["O", 0.9431, 0.6938, 0.8573], ["O", 0.4501, 0.424, 0.3348], ["O", 0.1211, 0.2421, 0.5142], ["La", 0.2259, 0.9511, 0.4241], ["O", 0.4256, 0.8279, 0.8533], ["Al", 0.4433, 0.6912, 0.5881], ["O", 0.85, 0.832, 0.664], ["O", 0.5156, 0.7283, 0.3112], ["O", 0.6925, 0.3854, 0.3768], ["O", 0.3451, 0.2758, 0.4431], ["O", 0.8235, 0.3082, 0.2629], ["O", 0.9205, 0.2868, 0.8836], ["O", 0.9838, 0.096, 0.7097], ["Al", 0.0344, 0.3137, 0.3629], ["La", 0.7241, 0.0737, 0.8665], ["Al", 0.8155, 0.2319, 0.4565], ["O", 0.2108, 0.29, 0.896], ["O", 0.3762, 0.5122, 0.5658], ["La", 0.941, 0.4861, 0.8278], ["O", 0.1129, 0.343, 0.6414], ["Al", 0.6146, 0.6645, 0.4409], ["Al", 0.5687, 0.6056, 0.3239], ["O", 0.0674, 0.6774, 0.7664], ["Al", 0.9564, 0.4766, 0.2865], ["O", 0.1918, 0.1415, 0.3535], ["O", 0.6265, 0.6498, 0.7579], ["O", 0.4182, 0.8904, 0.2736], ["La", 0.2859, 0.6672, 0.3552], ["O", 0.8393, 0.063, 0.6166], ["O", 0.0421, 0.1949, 0.8151], ["Al", 0.6182, 0.0284, 0.7221], ["O", 0.3709, 0.0206, 0.5039], ["Al", 0.5505, 0.0573, 0.3723], ["O", 0.2242, 0.8262, 0.5959], ["Al", 0.0597, 0.8025, 0.808], ["O", 0.2346, 0.933, 0.8235], ["Al", 0.4068, 0.9573, 0.82], ["Al", 0.7317, 0.8848, 0.6417], ["O", 0.0414, 0.615, 0.647], ["La", 0.8621, 0.4082, 0.6832], ["Al", 0.2611, 0.1162, 0.6641], ["Al", 0.5138, 0.6915, 0.7226], ["O", 0.4428, 0.1138, 0.3432], ["O", 0.6081, 0.8689, 0.6927], ["O", 0.5491, 0.2987, 0.5544], ["La", 0.6209, 0.3584, 0.2938], ["O", 0.6604, 0.1616, 0.6752], ["O", 0.5386, 0.1268, 0.8456], ["O", 0.087, 0.954, 0.5119], ["O", 0.7077, 0.4168, 0.8829], ["O", 0.1111, 0.0786, 0.6179], ["O", 0.8741, 0.5748, 0.2979], ["O", 0.644, 0.1377, 0.4307], ["O", 0.0106, 0.4562, 0.3505], ["La", 0.5143, 0.4008, 0.722], ["O", 0.7519, 0.0719, 0.7732], ["O", 0.9553, 0.3465, 0.753], ["O", 0.4253, 0.8928, 0.3972], ["O", 0.1337, 0.9298, 0.6898], ["Al", 0.1652, 0.6419, 0.5963], ["La", 0.6228, 0.5281, 0.5784], ["Al", 0.3523, 0.6509, 0.8305], ["O", 0.859, 0.5934, 0.5599], ["O", 0.4588, 0.5579, 0.673], ["Al", 0.3618, 0.0098, 0.2848], ["La", 0.2306, 0.1485, 0.816], ["O", 0.3835, 0.0853, 0.6238], ["O", 0.7378, 0.9833, 0.2448], ["O", 0.6259, 0.769, 0.5918], ["Al", 0.902, 0.4646, 0.5417], ["Al", 0.0926, 0.3312, 0.8638], ["H", 0.3963, 0.1412, 0.2036], ["H", 0.1329, 0.8105, 0.2789], ["H", 0.1679, 0.6165, 0.2271], ["H", 0.7452, 0.6337, 0.2603], ["H", 0.4389, 0.4958, 0.8496], ["H", 0.6116, 0.8015, 0.8957], ["H", 0.2941, 0.3642, 0.9125], ["H", 0.6905, 0.3976, 0.9206]]}, "definitions": "The barrier for holes is the channel's valence edge less the insulator's, and that for electrons is the insulator's conduction edge less the channel's. By our own rule, the glass's valence edge passes over one filled level for every 20 anions, which in oxides usually puts it 0.2 to 0.7 eV under the highest, and with nitrogen can put it further. Its conduction edge passes over up to as many empty levels that are spread over fewer than ten atoms.", "run_times": ["r²SCAN and HSE06 on the channel in our DFT code, 2 runs (3 to 12 atoms): 8 to 30 s each on 16 vCPUs (AMD EPYC, Intel Xeon).", "melt, quench and vibrations of the glass with PET-MAD, 6 runs (105 atoms): 1,071 to 1,302 s each on 4 vCPUs (Intel Xeon).", "r²SCAN relaxation of the glass in our DFT code, 6 runs (105 atoms): 210 to 512 s each on 16 vCPUs (AMD EPYC, Intel Xeon).", "levels of the glass in our DFT code, once with HSE06 and twice with dielectric-dependent PBE0, 6 runs (105 atoms): 208 to 375 s each on 16 vCPUs (AMD EPYC).", "melt and quench of the film with PET-MAD, 16 runs (132 atoms): 715 to 2,757 s each on 4 vCPUs (AMD EPYC, Intel Xeon).", "relaxation of the sheet on the film with PET-MAD and D3, 16 runs (168 atoms): 293 to 1,116 s each on 4 vCPUs (AMD EPYC, Intel Xeon).", "r²SCAN+rVV10 relaxation of the stack in our DFT code, 16 runs (168 atoms): 71 to 252 s each on 16 vCPUs (AMD EPYC, Intel Xeon)."]}